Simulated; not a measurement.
{"formula": "Hf2ZrGe", "space_group": "Cmcm", "property": "electric field gradients and quadrupole couplings", "method": {"name": "r²SCAN", "program": "dft", "known_error": "In our tests on 74 crystals, 83 quadrupole couplings of various elements lay typically 10% from the measured ones, and within 25% four times in five, though small ones can be far off."}, "notes": ["The gradients are for atoms at rest. Vzz is the tensor's principal value of largest size. A coupling is the size of eQVzz/h, for the isotope's tabulated quadrupole moment Q (Stone, IAEA, INDC(NDS)-0833, 2021).", "Spin–orbit coupling is left out, which can move the gradients at and beside Hf. In our tests it moved some heavy elements' by next to nothing, and Bi's in Bi₂Se₃ by over half."], "caution": "Some of these results are doubtful; see the notes after them.", "values": {"sites": {"Hf": {"Vzz_1e21_V_per_m2": -3.64, "asymmetry": 0.89, "isotope": "177Hf", "quadrupole_coupling_size_MHz": 297, "highest_NQR_line_MHz": 58.2}, "Zr": {"Vzz_1e21_V_per_m2": -7.46, "asymmetry": 0.08, "isotope": "91Zr", "quadrupole_coupling_size_MHz": 31.8, "highest_NQR_line_MHz": 9.52}, "Ge": {"Vzz_1e21_V_per_m2": 2.77, "asymmetry": 0.4, "Vzz_axis": "along b", "isotope": "73Ge", "quadrupole_coupling_size_MHz": 13.1, "highest_NQR_line_MHz": 2.16}}}, "structure": {"cell": {"a": 3.636, "b": 10.734, "c": 8.487}, "sites": [["Hf", "8f", 0, 0.1368, 0.0417], ["Zr", "4c", 0, 0.4384, 0.25], ["Ge", "4c", 0, 0.7338, 0.25]], "relaxed_in": "r²SCAN", "starting_structure": "a calculated one from the Alexandria database"}, "ground_state": {"method": "r²SCAN", "program": "dft", "energy_above_hull_meV_per_atom": 54, "magnetic_order": "none"}, "notes_on_the_results": {"notes": ["By Löwdin's projections, Ge's p orbital along the axis of Vzz holds 1.10 electrons, and the two across it 1.10 each on average. These counts move charge from anions to cations, so they compare only between sites with like neighbours, and to about 0.03 electron. In our tests an imbalance of under 0.2 electron followed the gradient poorly.", "At Hf and Zr, a coarser mesh of k-points may change the gradient by up to a quarter, or by 0.04 × 10²¹ V/m² where it is small.", "Where the asymmetry is near 1, Vzz's sign and axis say little."]}, "run_times": {"this_property": ["r²SCAN single point with electric field gradients, 2 runs (8 atoms): 22 s (1,080 k-points) and 23 s (2,520 k-points) on 16 vCPUs.", "r²SCAN single point (8 atoms, 576 k-points): 87 s on 4 vCPUs (Intel Xeon).", "Together these used 18 vCPU-minutes."]}}